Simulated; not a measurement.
{"formula": "Cs2AcIO6", "space_group": "R-3m", "property": "band gap", "method": {"name": "HSE06, without phonons or spin–orbit coupling, but for the values that name the coupling", "program": "dft", "known_error": "In our tests on crystals other than halides to which it gave 4 to 6 eV, HSE06 missed 14 measured band gaps by 0.4 eV on average, nearly always too narrow, and 28 edges of absorption by as much, either way."}, "notes": ["The change that spin–orbit coupling makes to the gap is from HSE06 made self-consistent with it."], "caution": "The crystal's structure or ground state is in some doubt; see the notes after the results.", "structure": {"cell": {"a": 6.579, "c": 31.125}, "sites": [["Cs", "6c", 0, 0, 0.1323], ["Cs", "6c", 0, 0, 0.2641], ["Ac", "6c", 0, 0, 0.3962], ["I", "3a", 0, 0, 0], ["I", "3b", 0, 0, 0.5], ["O", "18h", 0.1328, 0.8672, 0.4632], ["O", "18h", 0.136, 0.864, 0.0348]], "relaxed_in": "r²SCAN", "starting_structure": "a calculated one from the Alexandria database"}, "values": {"band_gap_eV": 4.06, "gap_type": "direct", "valence_top_at": "Γ", "conduction_bottom_at": "Γ", "least_direct_gap_eV": 4.06, "band_gap_with_spin_orbit_eV": 4.07, "least_direct_gap_with_spin_orbit_eV": 4.07}, "ground_state": {"method": "r²SCAN", "program": "dft", "energy_above_hull_meV_per_atom": 28, "band_gap_eV": 2.97, "band_gap_with_spin_orbit_eV": 2.99, "magnetic_order": "none"}, "notes_on_the_results": {"notes": ["The remaining notes are on the crystal's structure and ground state.", "The crystal lies 28 meV per atom above another structure of this formula, one from our own calculations in space group Fm-3m."]}, "run_times": {"this_property": ["HSE06 single point with band energies (20 atoms, 36 k-points, bands at 2 k-points): 42 s on 32 vCPUs (Intel Xeon).", "HSE06 single point (20 atoms, 16 k-points): 22 s on 16 vCPUs (Intel Xeon).", "HSE06+SOC single point (20 atoms, 16 k-points): 4.6 min on 32 vCPUs (Intel Xeon).", "Together these used 2.9 vCPU-hours."]}}